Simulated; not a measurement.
{"series": "elimination from an adsorbed fragment, as the reaction changes (crystal: Ge; face: (001)-2×1; cover of the other sites: H; bridging the two atoms of one dimer (Ge and Ge))", "what_changes": "the reaction", "about": "These values are gathered from the members' own records, and the series may have further members that aren't given here. A pair of members is compared in the methods that have both. The methods disagree on it if two put it in opposite orders, each by more than any stated margin, and it's otherwise too close to tell if one is within that margin. Signs are counted likewise. A percentage is null where the mean size is within the margin. Agreement between methods doesn't show that they're right.", "quantities": [{"quantity": "the largest rise on the whole way from the reactants to the products, any desorption included, in eV", "methods_and_checks": ["Plane-wave PAW DFT on slabs in the DFT code, with no zero-point terms. A learned potential proposed the structures, r²SCAN+rVV10 converged them, and any other method is a single point on those. This sort of step hasn't been checked against measurements. Where 17 of our saddles' energies from the gas were set against experiments, mostly for small molecules on silicon and metals, r²SCAN+rVV10 was off by 0.38 eV on average (70% of their mean size), and too low in 16. On the same structures the error was 0.30 eV (55%) in rev-vdW-DF2, 0.28 eV (51%) in RPBE. RPBE has no dispersion term, so can put a state that dispersion binds, as it does a large adsorbed molecule, far too high. The methods' agreement is therefore also counted without it. A value “on a cluster” is a hybrid's on the slab, corrected to the named method on a cluster that is cut from it, and so isn't independent of that hybrid's."], "members": [{"member": "GeH₂* → Ge* + H₂(g)", "note": "Its own record lists a doubt.", "r²SCAN+rVV10": 1.13, "CCSD(T) on a cluster": 1.24, "HSE06-D3(BJ)": 1.13, "rev-vdW-DF2": 0.92, "RPBE": 0.97, "ωB97M-V on a cluster": 1.22}, {"member": "SiH₂* → Si* + H₂(g)", "note": "Its own record lists a doubt. One of its bonds parts where no saddle was located, so its value may be too low.", "r²SCAN+rVV10": 1.78, "CCSD(T) on a cluster": 1.84, "HSE06-D3(BJ)": 1.73, "rev-vdW-DF2": 1.62, "RPBE": 1.67, "ωB97M-V on a cluster": 1.78}, {"member": "SnH₂* → Sn* + H₂(g)", "note": "Its value was withheld."}], "agreement": {"margin": 0.03, "all methods but CCSD(T) on a cluster and RPBE and ωB97M-V on a cluster": {"on_each_member's_sign": {"agree": 2, "disagree": 0}, "on_each_pair's_order": {"agree": 1, "disagree": 0}}, "all methods": {"on_each_member's_sign": {"agree": 2, "disagree": 0}, "on_each_pair's_order": {"agree": 1, "disagree": 0}}, "HSE06-D3(BJ) against r²SCAN+rVV10": {"on_each_member's_sign": {"agree": 2, "disagree": 0}, "on_each_pair's_order": {"agree": 1, "disagree": 0}, "mean_difference": -0.025, "mean_absolute_difference_as_percent_of_the_mean_size": 1.7, "mean_absolute_difference_in_changes_between_members_as_percent_of_their_mean_size": 7.7}, "rev-vdW-DF2 against r²SCAN+rVV10": {"on_each_member's_sign": {"agree": 2, "disagree": 0}, "on_each_pair's_order": {"agree": 1, "disagree": 0}, "mean_difference": -0.185, "mean_absolute_difference_as_percent_of_the_mean_size": 12.7, "mean_absolute_difference_in_changes_between_members_as_percent_of_their_mean_size": 7.7}, "CCSD(T) on a cluster against r²SCAN+rVV10": {"on_each_member's_sign": {"agree": 2, "disagree": 0}, "on_each_pair's_order": {"agree": 1, "disagree": 0}, "mean_difference": 0.085, "mean_absolute_difference_as_percent_of_the_mean_size": 5.8, "mean_absolute_difference_in_changes_between_members_as_percent_of_their_mean_size": 7.7}, "RPBE against r²SCAN+rVV10": {"on_each_member's_sign": {"agree": 2, "disagree": 0}, "on_each_pair's_order": {"agree": 1, "disagree": 0}, "mean_difference": -0.135, "mean_absolute_difference_as_percent_of_the_mean_size": 9.3, "mean_absolute_difference_in_changes_between_members_as_percent_of_their_mean_size": 7.7}, "ωB97M-V on a cluster against r²SCAN+rVV10": {"on_each_member's_sign": {"agree": 2, "disagree": 0}, "on_each_pair's_order": {"agree": 1, "disagree": 0}, "mean_difference": 0.045, "mean_absolute_difference_as_percent_of_the_mean_size": 3.1, "mean_absolute_difference_in_changes_between_members_as_percent_of_their_mean_size": 13.8}}}, {"quantity": "the reaction energy, in eV", "methods_and_checks": ["Plane-wave PAW DFT on slabs in the DFT code, with no zero-point terms. A learned potential proposed the structures, r²SCAN+rVV10 converged them, and any other method is a single point on those. This sort of step hasn't been checked against measurements. Where 17 of our saddles' energies from the gas were set against experiments, mostly for small molecules on silicon and metals, r²SCAN+rVV10 was off by 0.38 eV on average (70% of their mean size), and too low in 16. On the same structures the error was 0.30 eV (55%) in rev-vdW-DF2, 0.28 eV (51%) in RPBE. RPBE has no dispersion term, so can put a state that dispersion binds, as it does a large adsorbed molecule, far too high. The methods' agreement is therefore also counted without it. A value “on a cluster” is a hybrid's on the slab, corrected to the named method on a cluster that is cut from it, and so isn't independent of that hybrid's."], "members": [{"member": "GeH₂* → Ge* + H₂(g)", "note": "Its own record lists a doubt.", "r²SCAN+rVV10": 0.73, "CCSD(T) on a cluster": 0.57, "HSE06-D3(BJ)": 0.69, "rev-vdW-DF2": 0.32, "RPBE": 0.28, "ωB97M-V on a cluster": 0.72}, {"member": "SiH₂* → Si* + H₂(g)", "note": "Its own record lists a doubt.", "r²SCAN+rVV10": 1.5, "CCSD(T) on a cluster": 1.37, "HSE06-D3(BJ)": 1.46, "rev-vdW-DF2": 1.14, "RPBE": 1.1, "ωB97M-V on a cluster": 1.46}, {"member": "SnH₂* → Sn* + H₂(g)", "note": "Its own record lists a doubt.", "r²SCAN+rVV10": 0.19, "HSE06-D3(BJ)": 0.18, "rev-vdW-DF2": -0.14, "RPBE": -0.18}], "agreement": {"margin": 0.03, "all methods but CCSD(T) on a cluster and RPBE and ωB97M-V on a cluster": {"on_each_member's_sign": {"agree": 2, "disagree": 1}, "on_each_pair's_order": {"agree": 3, "disagree": 0}}, "all methods": {"on_each_member's_sign": {"agree": 2, "disagree": 1}, "on_each_pair's_order": {"agree": 3, "disagree": 0}}, "HSE06-D3(BJ) against r²SCAN+rVV10": {"on_each_member's_sign": {"agree": 3, "disagree": 0}, "on_each_pair's_order": {"agree": 3, "disagree": 0}, "mean_difference": -0.03, "mean_absolute_difference_as_percent_of_the_mean_size": 3.7, "mean_absolute_difference_in_changes_between_members_as_percent_of_their_mean_size": 2.3}, "rev-vdW-DF2 against r²SCAN+rVV10": {"on_each_member's_sign": {"agree": 2, "disagree": 1}, "on_each_pair's_order": {"agree": 3, "disagree": 0}, "mean_difference": -0.367, "mean_absolute_difference_as_percent_of_the_mean_size": 45.5, "mean_absolute_difference_in_changes_between_members_as_percent_of_their_mean_size": 6.1}, "RPBE against r²SCAN+rVV10": {"on_each_member's_sign": {"agree": 2, "disagree": 1}, "on_each_pair's_order": {"agree": 3, "disagree": 0}, "mean_difference": -0.407, "mean_absolute_difference_as_percent_of_the_mean_size": 50.4, "mean_absolute_difference_in_changes_between_members_as_percent_of_their_mean_size": 6.1}, "CCSD(T) on a cluster against r²SCAN+rVV10": {"on_each_member's_sign": {"agree": 2, "disagree": 0}, "on_each_pair's_order": {"agree": 1, "disagree": 0}, "mean_difference": -0.145, "mean_absolute_difference_as_percent_of_the_mean_size": 13.0, "mean_absolute_difference_in_changes_between_members_as_percent_of_their_mean_size": 3.9}, "ωB97M-V on a cluster against r²SCAN+rVV10": {"on_each_member's_sign": {"agree": 2, "disagree": 0}, "on_each_pair's_order": {"agree": 1, "disagree": 0}, "mean_difference": -0.025, "mean_absolute_difference_as_percent_of_the_mean_size": 2.2, "mean_absolute_difference_in_changes_between_members_as_percent_of_their_mean_size": 3.9}}}]}